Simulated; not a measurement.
{"formula": "Mn5Ru", "space_group": "Cmmm", "property": "electric field gradients and quadrupole couplings", "method": {"name": "r²SCAN", "program": "dft", "known_error": "In our tests on 74 crystals, none a known magnet or with a U, 83 quadrupole couplings lay typically 10% from the measured ones, but small ones can be far off, and in four salts with nearly degenerate d orbitals Fe's Mössbauer splittings were mostly 1.6 to 3 times too large."}, "notes": ["The gradients are for atoms at rest. Vzz is the tensor's principal value of largest size. A coupling is the size of eQVzz/h, for the isotope's tabulated quadrupole moment Q (Stone, IAEA, INDC(NDS)-0833, 2021). A site's number counts its element's sites in the structure's order.", "The gradients are those of the magnetic state, whose order, uneven filling of the orbitals or slight distortion can give a site a gradient or an asymmetry that the structure's symmetry forbids. Where it makes a site's atoms differ, the largest is given. An NQR line leaves out the hyperfine field of that order, which would split it.", "The remaining notes are on the crystal's structure and ground state.", "r²SCAN can give a metal moments that are too large, or that the real one lacks, and can choose the wrong order.", "r²SCAN's large moments on Mn made several metals' volumes over 5% too large in our tests."], "caution": "Some of these results are doubtful; see the notes after them.", "values": {"sites": {"Mn1": {"Vzz_1e21_V_per_m2": 1.61, "asymmetry": 0.1, "Vzz_axis": "along b", "isotope": "55Mn", "quadrupole_coupling_size_MHz": 12.9, "highest_NQR_line_MHz": 3.85}, "Mn2": {"Vzz_1e21_V_per_m2": 1.92, "asymmetry": 0.53, "Vzz_axis": "along a", "isotope": "55Mn", "quadrupole_coupling_size_MHz": 15.3, "highest_NQR_line_MHz": 4.37}, "Mn3": {"Vzz_1e21_V_per_m2": 1.88, "asymmetry": 0.64, "Vzz_axis": "along c", "isotope": "55Mn", "quadrupole_coupling_size_MHz": 15.0, "highest_NQR_line_MHz": 4.21}, "Ru": {"Vzz_1e21_V_per_m2": -0.7, "asymmetry": 0.66, "isotope": "101Ru", "quadrupole_coupling_size_MHz": 7.77, "highest_NQR_line_MHz": 2.18}}}, "structure": {"cell": {"a": 4.106, "b": 10.138, "c": 4.086}, "sites": [["Mn", "2a", 0, 0, 0], ["Mn", "4i", 0, 0.3333, 0], ["Mn", "4j", 0, 0.1671, 0.5], ["Ru", "2c", 0.5, 0, 0.5]], "relaxed_in": "r²SCAN", "starting_structure": "a calculated one from the Alexandria database"}, "ground_state": {"method": "r²SCAN", "program": "dft", "energy_above_hull_meV_per_atom": 9, "magnetic_order": "antiferromagnetic"}, "notes_on_the_results": {"notes": ["By Löwdin's projections, Mn1's d orbitals hold 5.53 electrons, and dxy + dx²−y² − (dxz + dyz)/2 − dz² is −0.03, with z along the axis of Vzz; Mn2's d orbitals hold 5.57 electrons, and dxy + dx²−y² − (dxz + dyz)/2 − dz² is 0.00, with z along the axis of Vzz; Mn3's d orbitals hold 5.58 electrons, and dxy + dx²−y² − (dxz + dyz)/2 − dz² is 0.00, with z along the axis of Vzz. These counts move charge from anions to cations, so they compare only between sites with like neighbours, and to about 0.03 electron. A positive imbalance makes Vzz more positive, but uneven p orbitals, which aren't counted, often outweigh it.", "At Ru, a coarser mesh of k-points may change the gradient by up to a quarter, or by 0.04 × 10²¹ V/m² where it is small.", "The remaining notes are on the crystal's structure and ground state.", "The crystal's relaxation moved far from the starting structure."]}, "run_times": {"this_property": ["r²SCAN single point with electric field gradients, 2 runs (12 atoms, spin-polarised): 35 s (504 k-points) and 61 s (1,170 k-points) on 16 vCPUs (AMD EPYC).", "r²SCAN single point (12 atoms, 504 k-points, spin-polarised): 45 s on 16 vCPUs (AMD EPYC).", "Together these used 38 vCPU-minutes."]}}